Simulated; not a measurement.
{"material": "Ni3S2", "space_group": "R32 (155)", "method": "Plane-wave PAW DFT in our DFT code, on a perfect, fully ordered crystal, which may really be disordered, or stable only at another pressure or temperature. The main method, r²SCAN, relaxed it at 0 K within its space group, and searched its primitive cell for a lower electronic or magnetic state. Its Fermi surface is in r²SCAN, PBEsol, LAK (the meta-GGA of Lebeda, Aschebrock and Kümmel) and HSE06, all from that structure and any moments, with no further search. Spin–orbit coupling is left out unless it's named. The interpolated bands were cut into sheets at a row of energies, for a thermal mean at 295 K, and Chambers's formula was summed over the electrons' semiclassical orbits on them, without magnetic breakdown. Except in any section on phonons, the scattering isn't calculated. Every state is assumed to have either the same mean free path λ or the same relaxation time, whose size then cancels from the weak-field Hall coefficient.", "definitions": "The Hall tensor R is that of E = (R B) × J, and is negative for electrons. Its mean is a third of its trace. The Hall density is 1/|eR|, from that mean, and counts the carriers only for a single round pocket. ρλ is the resistivity times an equal path, and its mean is that of the mean conductivity. The Hall mobility is the size of the mean R over the mean resistivity, so in an anisotropic metal it mixes directions. It's left out where the anisotropy is extreme, or puts it above the mobility for every choice of axes. The ballistic conductance is per area of the named plane. x lies along a, y in the plane of a and b, and z at right angles to both.", "tests": "Our tests, as shares of a Hall tensor's largest component (or of 0.5e-10 m³/C, if that is more), for assumed scattering: in the main method, finer meshes and sheets moved about 4,000 metals' tensors at 0 K by a median 0.3%, about one in 100 by over 10%, and the worst by 56%. Our own sum over the triangles stands in for the orbits where the usual sheets failed, where ρλ differs over tenfold between directions, or where the tensors at 0 and 295 K lie very far apart. In PBEsol, VASP with BoltzTraP2 repeated 131 cells of up to 8 atoms within a median 2.5% for equal paths and 5% for equal times, though a tenth were over about 20% off, and the worst 73%. The finer settings moved the mean transverse magnetoresistance at 100 T nm by a median 0.3% of itself and up to 20%, where it's over 0.001%. HSE06's k-mesh is twice as coarse as the others', and neither it nor the phonons' meshes were tested.", "lab_check": "Our Hall coefficients missed their lab check, which was fixed beforehand for equal paths. In 15 nonmagnetic compounds at room temperature, two of them silicides and none an aluminide, the main method's differed from the measured ones by a median 59%, with one sign wrong, and 5 of 14 elements' signs were wrong too. For equal times the compounds' differed by 57%, with no sign wrong. With the phonons' own scattering they differed by 39%, with no sign wrong, in the 14 that gave a value. Most of the measurements are of films or were read off figures, and three doubtful ones were left out. Other studies of three of our worst misses, which we looked for only afterwards, differ from those used by up to tenfold and lie nearer to ours, so these figures may overstate our errors up to twofold.", "doubts": ["Some of these results are doubtful; see the notes after them."], "with_the_phonons'_scattering": "Its phonons weren't calculated, so its stability is unchecked too.", "Hall_coefficient_at_295_K_for_assumed_scattering_1e-10_m3_C": {"r²SCAN": {"equal_mean_free_paths": {"field along a": -0.593, "field along c": -1.72, "mean": -0.967}, "equal_relaxation_times": {"field along a": -0.824, "field along c": -1.39, "mean": -1.01}}, "PBEsol": {"equal_mean_free_paths": {"field along a": -0.593, "field along c": -1.89, "mean": -1.03}, "equal_relaxation_times": {"field along a": -0.787, "field along c": -1.63, "mean": -1.07}}, "LAK": {"equal_mean_free_paths": {"field along a": -0.863, "field along c": -1.42, "mean": -1.05}, "equal_relaxation_times": {"field along a": -0.754, "field along c": -1.08, "mean": -0.862}}, "HSE06": {"equal_mean_free_paths": {"field along a": -1.24, "field along c": -1.44, "mean": -1.3}, "equal_relaxation_times": {"field along a": -1.33, "field along c": -1.48, "mean": -1.38}}}, "its_mean_for_equal_paths": {"sign": "All 4 methods with a value have it negative, though they share that assumption.", "range_across_methods_1e-10_m3_C": 0.333, "as_percent_of_their_mean_size": 31.0}, "from_that_mean": {"r²SCAN": {"sign": "as of electrons", "Hall_density_1e22_per_cm3": 6.46, "Hall_density_per_atom": 0.848, "Hall_mobility_for_each_nm_of_path_cm2_V_s": 0.531}, "PBEsol": {"sign": "as of electrons", "Hall_density_1e22_per_cm3": 6.08, "Hall_density_per_atom": 0.799, "Hall_mobility_for_each_nm_of_path_cm2_V_s": 0.538}, "LAK": {"sign": "as of electrons", "Hall_density_1e22_per_cm3": 5.96, "Hall_density_per_atom": 0.782, "Hall_mobility_for_each_nm_of_path_cm2_V_s": 0.604}, "HSE06": {"sign": "as of electrons", "Hall_density_1e22_per_cm3": 4.78, "Hall_density_per_atom": 0.628, "Hall_mobility_for_each_nm_of_path_cm2_V_s": 0.829}}, "by_band_in_r²SCAN_for_equal_paths": {"about": "The bands near the Fermi level, upwards in energy, but for those with next to no part. Two that a screw axis sticks together on a face of the zone count as one.", "bands": [{"percent_of_the_conductivity": 47.9, "part_of_the_mean_Hall_coefficient_1e-10_m3_C": 2.46}, {"percent_of_the_conductivity": 41.9, "part_of_the_mean_Hall_coefficient_1e-10_m3_C": -2.31}, {"percent_of_the_conductivity": 10.1, "part_of_the_mean_Hall_coefficient_1e-10_m3_C": -1.12}]}, "magnetoresistance": {"about": "The rise of the resistivity in a field, in % and to no finer than 0.001, for equal paths. It depends only on the field times the path. A mean is over fields and currents along x, y and z. These values have no lab check.", "transverse_mean": {"r²SCAN": {"100 T nm": 0.34, "1000 T nm": 17.0}, "PBEsol": {"100 T nm": 0.37, "1000 T nm": 18.0}, "LAK": {"100 T nm": 0.31, "1000 T nm": 16.0}, "HSE06": {"100 T nm": 0.32, "1000 T nm": 15.0}}, "longitudinal_mean": {"r²SCAN": {"100 T nm": 0.083, "1000 T nm": 3.7}, "PBEsol": {"100 T nm": 0.094, "1000 T nm": 3.8}, "LAK": {"100 T nm": 0.098, "1000 T nm": 5.1}, "HSE06": {"100 T nm": 0.12, "1000 T nm": 6.5}}, "in_r²SCAN_at_100_T_nm": {"field along x": {"current along x": 0.09, "current along y": 0.28, "current along z": 0.23}, "field along y": {"current along x": 0.28, "current along y": 0.09, "current along z": 0.23}, "field along z": {"current along x": 0.51, "current along y": 0.51, "current along z": 0.07}}}, "Fermi_surface": {"r²SCAN": {"rho_lambda_1e-16_ohm_m2": {"along a": 18.5, "along c": 17.7, "mean": 18.2}, "mean_speed_1e5_m_s": 3.77, "ballistic_conductance_1e15_S_m2": {"(0001)": 0.389, "(10-10)": 0.398, "(11-20)": 0.4, "(10-11)": 0.414}}, "PBEsol": {"rho_lambda_1e-16_ohm_m2": {"along a": 19.5, "along c": 18.2, "mean": 19.1}, "mean_speed_1e5_m_s": 3.69, "ballistic_conductance_1e15_S_m2": {"(0001)": 0.376, "(10-10)": 0.378, "(11-20)": 0.38, "(10-11)": 0.392}}, "LAK": {"rho_lambda_1e-16_ohm_m2": {"along a": 17.3, "along c": 17.5, "mean": 17.3}, "mean_speed_1e5_m_s": 3.7, "ballistic_conductance_1e15_S_m2": {"(0001)": 0.401, "(10-10)": 0.424, "(11-20)": 0.424, "(10-11)": 0.435}}, "HSE06": {"rho_lambda_1e-16_ohm_m2": {"along a": 15.4, "along c": 16.4, "mean": 15.7}, "mean_speed_1e5_m_s": 5.11, "ballistic_conductance_1e15_S_m2": {"(0001)": 0.429, "(10-10)": 0.47, "(11-20)": 0.468, "(10-11)": 0.479}}}, "at_0_K": {"Hall_coefficient_1e-10_m3_C": {"r²SCAN": {"equal_mean_free_paths": {"field along a": -0.444, "field along c": -1.82, "mean": -0.903}, "equal_relaxation_times": {"field along a": -0.818, "field along c": -1.39, "mean": -1.01}}}, "largest_change_of_a_component_with_finer_meshes_and_sheets_in_r²SCAN": {"equal_mean_free_paths": {"1e-10_m3_C": 0.001, "percent_of_the_largest_component": 0.0}, "equal_relaxation_times": {"1e-10_m3_C": 0.004, "percent_of_the_largest_component": 0.3}}}, "copper_calculated_likewise": {"Hall_coefficient_at_295_K_1e-10_m3_C": {"with_the_phonons'_scattering": {"r²SCAN": -0.399, "PBEsol": -0.389, "RPBE": -0.477}, "equal_mean_free_paths": {"r²SCAN": -0.357, "PBEsol": -0.358, "LAK": -0.35, "HSE06": -0.375}, "equal_relaxation_times": {"r²SCAN": -0.452, "PBEsol": -0.453, "LAK": -0.444, "HSE06": -0.472}}, "transverse_magnetoresistance_at_100_T_nm_percent": {"r²SCAN": 0.027, "PBEsol": 0.027, "LAK": 0.027, "HSE06": 0.028}}, "structure_in_r²SCAN": {"conventional_cell": {"lengths_A": [5.6774, 5.6774, 7.0572], "angles_deg": [90.0, 90.0, 120.0]}, "primitive_vectors_A": [[2.8387, 1.6389, 2.3524], [-2.8387, 1.6389, 2.3524], [0.0, -3.2779, 2.3524]], "fractional_sites": [["Ni", 0.745, 0.255, 0.0], ["Ni", 0.0, 0.745, 0.255], ["Ni", 0.255, 0.0, 0.745], ["S", 0.2455, 0.2455, 0.2455], ["S", 0.7545, 0.7545, 0.7545]]}, "notes_on_the_results": {"doubts": ["In HSE06 the program warned of a possible lower state, with a gap or unpaired spins, though true metals can get that warning too. None was searched for.", "In r²SCAN its bands' parts of the mean Hall coefficient for equal paths nearly cancel, so unequal scattering could change even its sign."]}, "run_times": ["r²SCAN relaxation of the crystal, with a search for lower electronic states, in our DFT code (5 atoms): 97 s on 32 vCPUs (Intel Xeon).", "r²SCAN Fermi sheets at 295 K, with their orbits in a magnetic field, in our DFT code (5 atoms): 20 s on 16 vCPUs (AMD EPYC).", "r²SCAN Fermi sheets at 0 K, with their orbits in a magnetic field, in our DFT code, 2 runs (5 atoms): 22 to 35 s each on 16 vCPUs (AMD EPYC, Intel Xeon).", "PBEsol Fermi sheets at 295 K, with their orbits in a magnetic field, in our DFT code (5 atoms): 34 s on 16 vCPUs (Intel Xeon).", "LAK Fermi sheets at 295 K, with their orbits in a magnetic field, in our DFT code (5 atoms): 57 s on 16 vCPUs (Intel Xeon).", "HSE06 Fermi sheets at 295 K, with their orbits in a magnetic field, in our DFT code (5 atoms): 80 s on 16 vCPUs (Intel Xeon)."]}